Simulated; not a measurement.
{"title": "GaCl₃(g) → GaCl₂* + Cl*, at two bonded surface atoms (bare In and bare N) on InN(11-20)", "sort": "dissociative adsorption", "process": "epitaxy on InN from the vapour, or its doping, pretreatment or contamination", "equation": "GaCl₃(g) → GaCl₂* + Cl*", "surface": "InN(11-20): the unreconstructed a-plane. It is clean. The site is two bonded surface atoms (In and N), which are bare. In the equation, * marks a group on the surface.", "molecules": ["gallium trichloride"], "series": [{"series": "dissociative adsorption, as the crystal changes (reaction: GaCl₃(g) → GaCl₂* + Cl*; face: (11-20); cover of the other sites: none; site: two bonded surface atoms)", "what_changes": "the crystal", "here": "InN, at two bonded surface atoms (bare In and bare N)"}, {"series": "dissociative adsorption, as the reaction changes (crystal: InN; face: (11-20); cover of the other sites: none; at two bonded surface atoms (bare In and bare N))", "what_changes": "the reaction", "here": "GaCl₃(g) → GaCl₂* + Cl*"}, {"series": "dissociative adsorption, as the face changes (reaction: GaCl₃(g) → GaCl₂* + Cl*; crystal: InN; cover of the other sites: none)", "what_changes": "the face", "here": "(11-20), at two bonded surface atoms (bare In and bare N)"}], "method": {"slab": "The slab has 5 atomic layers, and was built at the bulk's r²SCAN+rVV10 lattice constants. Its lowest layer is held, as is the underside's ending of H. The top's reconstruction and cover were chosen, and weren't tested against others. For this record DFT relaxed all but the 32 held atoms of the slab's 96 (In₄₀N₄₀H₁₆), in a periodic cell of 12.25 by 11.41 Å at 90° (1.40 nm²) that is 25 Å high.", "dft": "Plane-wave PAW DFT in our DFT code, with a cutoff of 510 eV (around which the plane waves fade out), a 2×2 mesh of k-points shifted from Γ by 0.5 and 0.5 of a step, Gaussian smearing of 0.02 eV and a dipole correction. Each gas is one molecule in a box, at the same cutoff. Structures were converged on r²SCAN+rVV10's own forces, to 0.03 eV/Å unless a doubt says otherwise, by our optimiser, in which a learned potential only chooses the next point. Each energy is then a single point with a search for lower electronic states, magnetic ones included. The values in HSE06-D3(BJ), rev-vdW-DF2 and RPBE are such single points on r²SCAN+rVV10's structures, and not those methods' own minima or saddles. RPBE has no dispersion term, so can put a state that dispersion binds, as it does a large adsorbed molecule, far too high.", "search": "Paths were searched with the potential PET-MAD (PET-MAD-S 1.6, learned from r²SCAN without spin), with D3(BJ) added. From 2 choices of reacting atoms it relaxed 127 poses with the bonds half made, tried to climb from 18 of them to saddles, and drove the bonds from 26 other starts, and found 21 paths, repeats included. The choices were of these sorts: GaCl₂ goes to the In atom and Cl to the N atom; GaCl₂ goes to the N atom and Cl to the In atom. 2 of the lowest paths were then tried in DFT. The record gives one that runs downhill from the gas if there is one, and otherwise the lowest, preferring those without side reactions. Each saddle has a negative curvature in DFT, and was followed down on both sides. A lower path, or another reaction altogether, may exist. Any barrier between the gas and the path's start wasn't searched for in DFT.", "zero_point_terms": "They are harmonic, from the vibrations of 10 atoms at and around the reacting bonds, with all the others held. Each is for r²SCAN+rVV10's own states, and needn't suit a method whose value is between others.", "warnings": "The optimiser's points go through the program's interface for dynamics, which can warn of a trajectory's energy whenever the search jumps to an unrelated structure. A real change of electronic state at a given structure shows against its single point, and is then listed as a doubt."}, "known_errors": ["This sort of step missed our check against measurements. Against 3 measured activation energies of hydrides' and HCl's sticking on Si(001) and Ge(001), with zero-point terms added and the lowest of our mechanisms for each, r²SCAN+rVV10 was off by 0.33 eV on average (98% of their mean size), and too low in each. On the same structures the error was 0.26 eV (77%) in HSE06-D3(BJ), 0.21 eV (62%) in rev-vdW-DF2, 0.19 eV (57%) in RPBE. An apparent activation energy of sticking is only a rough measure of the saddle's energy from the gas.", "In 94 random steps of this kind, a second search with two to four times the tries found a path more than 0.1 eV lower, or one with no barrier, in 6, where barriers averaged 1.0 eV. Six slower ones hadn't ended, and neither search can find a mechanism that wasn't among its routes.", "On our structures, mostly of non-metals, VASP's single points repeated 133 of r²SCAN+rVV10's barriers to 0.008 eV on average (1% of their mean size), and 159 reaction energies to 0.012 eV (1%). A finer k-mesh moved such values by under 0.01 eV on average (under 1%), and by 0.17 eV at most.", "Energies are electronic ones, extrapolated to no smearing, with no zero-point, thermal or entropy terms and no spin–orbit coupling. They hold for this slab and coverage, and the slab's size wasn't varied for this case."], "doubts": ["Some of these results are doubtful; see the notes after them."], "reacting_bonds": {"site_and_mechanism": "GaCl₂ goes to the In atom and Cl to the N atom", "bonds_to_break": ["Ga97–Cl98"]}, "outcome": "One saddle was found on the path.", "values": [{"quantity": "barrier", "definition": "The energy of the saddle less that of the adsorbed complex. The path itself starts 0.16 eV above the latter, and no barrier between those two was calculated.", "eV": null, "withheld_because": ["The single point of the saddle, whose energy is the one used, lies 0.35 eV below the run that made its structure, so the two are probably in different electronic states."]}, {"quantity": "saddle's energy from the gas", "definition": "The energy of the saddle less that of the reactants apart. It's negative where the saddle lies below the gas's level.", "eV": null, "withheld_because": ["The single point of the saddle, whose energy is the one used, lies 0.35 eV below the run that made its structure, so the two are probably in different electronic states."]}, {"quantity": "reverse barrier, with further reactions", "definition": "The energy of the saddle less that of the path's end. It isn't that of the equation as written, since other bonds have changed too (in the path's end, In10–Cl100, N12–Ga97 and In14–Ga97 formed, and Ga97–Cl100 parted).", "eV": null, "withheld_because": ["The single point of the saddle, whose energy is the one used, lies 0.35 eV below the run that made its structure, so the two are probably in different electronic states."]}, {"quantity": "adsorption energy", "definition": "The energy of the adsorbed complex less that of the reactants apart. It's negative where the gas binds, before it reacts. Only places near the reacting sites were searched.", "eV": {"r²SCAN+rVV10": -3.64, "HSE06-D3(BJ)": -3.8, "rev-vdW-DF2": -3.11, "RPBE": -2.02}, "agreement": "The slab's 3 methods with dispersion agree on the sign, and span 0.69 eV, or 19% of r²SCAN+rVV10's value. RPBE, without dispersion, has the same sign as r²SCAN+rVV10.", "zero_point_term_to_add_eV": {"r²SCAN+rVV10": 0.04}}, {"quantity": "reaction energy, with further reactions", "definition": "The energy of the path's end less that of the reactants apart. It's negative where the step releases energy. The product is the minimum in which this path ends, and may not be the lowest. It isn't that of the equation as written, since other bonds have changed too (in the path's end, In10–Cl100, N12–Ga97 and In14–Ga97 formed, and Ga97–Cl100 parted).", "eV": {"HSE06-D3(BJ)": -2.11, "rev-vdW-DF2": -1.69, "RPBE": -0.43}, "zero_point_term_to_add_eV": {"r²SCAN+rVV10": 0.02}}, {"quantity": "reaction energy to the lowest product found", "definition": "The same equation's energy, to the lowest product of a separate search over sites and conformers, which was built by rule and relaxed by DFT. No path to that product was calculated. This case's series take this value. Its route or site, before it relaxed: GaCl₂ goes to the N atom and Cl to the In atom. In it N7 is bonded to Ga97, In5 and In25; In10 is bonded to N12, N24 and Cl98; Ga97 is bonded to N7, N3, Cl100 and Cl99; Cl98 is bonded to In10. It's also held by In5–Cl99 and In9–Cl100.", "eV": {"r²SCAN+rVV10": -2.55, "HSE06-D3(BJ)": -2.66, "rev-vdW-DF2": -2.09, "RPBE": -0.97}, "agreement": "The slab's 3 methods with dispersion agree on the sign, and span 0.57 eV, or 22% of r²SCAN+rVV10's value. RPBE, without dispersion, has the same sign as r²SCAN+rVV10."}], "notes": ["No rate is given, since the barrier or the vibrations that were calculated don't support one."], "states": {"about": "All of these are r²SCAN+rVV10's, unless a key names another method. An atom's number is its place in the cell, and a bonded neighbour is any atom within about 1.3 times the sum of the covalent radii, which at a saddle can be a mere contact. Energies count from the surface before the step, with any arriving gas far away. An imaginary wavenumber is from DFT's curvature along a direction that the optimiser's model gave, so its size is a lower limit. Atoms' moments are Hirshfeld's. A slab's gap and edges are those of the whole thin slab at its k-points, surface states and underside included, so they aren't the material's own. Those points omit Γ, so they can overstate even the slab's gap, and serve only to compare states. Where a molecule has no bound empty level, its LUMO is a state of its box. The dipole is the whole cell's, and is positive where its positive end is on top.", "in_order": [{"state": "the surface before the step", "is": "a minimum", "bonded_neighbours_Å": {"N7": "In5 2.06, In10 2.08, In25 2.14", "In10": "N12 2.06, N7 2.08, N24 2.14"}, "bader_charges_e": {"N7": -1.43, "In10": 1.43}, "gap_eV": {"r²SCAN+rVV10": 1.49, "HSE06-D3(BJ)": 2.12}, "band_edges_from_the_vacuum_eV": {"r²SCAN+rVV10": {"highest_filled": -5.57, "lowest_empty": -4.07}, "HSE06-D3(BJ)": {"highest_filled": -5.9, "lowest_empty": -3.78}}, "dipole_e_Å": 0.39}, {"state": "the arriving gas", "is": "a molecule of GaCl₃", "lengths_Å": {"Ga97–Cl98": 2.1}, "bonded_neighbours_Å": {"Ga97": "Cl98 2.10, Cl99 2.10, Cl100 2.10", "Cl98": "Ga97 2.10"}, "bader_charges_e": {"Ga97": 1.61, "Cl98": -0.54}, "homo_lumo_gap_eV": {"r²SCAN+rVV10": 5.66, "HSE06-D3(BJ)": 6.6}}, {"state": "the adsorbed complex", "is": "a minimum off the path, the lowest that was found with the gas whole, which may lie at another site", "energy_eV": -3.64, "lengths_Å": {"Ga97–Cl98": 2.16, "Ga97–N7": 1.88, "Cl100–In13": 2.61}, "bonded_neighbours_Å": {"N7": "Ga97 1.88, In5 2.15, In10 2.17, In25 2.21", "In13": "N15 2.08, N12 2.10, N27 2.17, Cl100 2.61", "Ga97": "N7 1.88, Cl98 2.16, Cl99 2.24, Cl100 2.25", "Cl98": "Ga97 2.16", "Cl100": "Ga97 2.25, In13 2.61"}, "bader_charges_e": {"N7": -1.54, "In13": 1.54, "Ga97": 1.64, "Cl98": -0.61, "Cl100": -0.59, "sum over the atoms from the gas": -0.17}, "gap_eV": {"r²SCAN+rVV10": 1.4, "HSE06-D3(BJ)": 2.05}, "dipole_e_Å": -0.01, "other_bonds_since_the_reactants": "N7–Ga97, In9–Cl99 and In13–Cl100 formed"}, {"state": "the path's start", "is": "a minimum", "energy_eV": -3.48, "lengths_Å": {"Ga97–In10": 3.09, "Cl98–N7": 4.1, "Ga97–Cl98": 2.24}, "other_bonds_since_the_reactants": "In2–Cl99, In10–Cl100, N12–Ga97 and In13–Cl98 formed"}, {"state": "the saddle", "is": "a saddle", "lengths_Å": {"Ga97–In10": 3.12, "Cl98–N7": 2.29, "Ga97–Cl98": 4.75}, "angles_deg": {"Cl98–Ga97–In10": 45, "Ga97–Cl98–N7": 80}, "imaginary_wavenumber_per_cm": 233, "bonded_neighbours_Å": {"N7": "In10 2.13, In5 2.16, In25 2.20", "In10": "N24 2.12, N7 2.13, N12 2.13, Cl100 2.54", "Ga97": "N12 1.93, Cl99 2.36, Cl100 2.45, In14 2.71", "Cl98": "In13 2.66"}, "bader_charges_e": {"N7": -1.16, "In10": 1.58, "Ga97": 1.02, "Cl98": -0.5, "sum over the atoms from the gas": -0.7}, "moments_muB": {"cell": 0.0, "N7": 0.55, "N16": -0.42, "Cl98": 0.29}, "gap_eV": {"r²SCAN+rVV10": 0.16, "HSE06-D3(BJ)": 0.8}, "dipole_e_Å": 0.02, "other_bonds_since_the_reactants": "In2–Cl99, In10–Cl100, N12–Ga97, In13–Cl98 and In14–Ga97 formed"}, {"state": "the path's end", "is": "a minimum", "lengths_Å": {"Ga97–In10": 3.14, "Cl98–N7": 1.78, "Ga97–Cl98": 5.12}, "bonded_neighbours_Å": {"N7": "Cl98 1.78, In10 2.18, In5 2.21, In25 2.24", "In10": "N24 2.10, N12 2.14, N7 2.18, Cl100 2.49", "Ga97": "N12 1.96, Cl99 2.40, Cl100 2.54, In14 2.70", "Cl98": "N7 1.78"}, "bader_charges_e": {"N7": -1.06, "In10": 1.59, "Ga97": 0.9, "Cl98": -0.1, "sum over the atoms from the gas": -0.45}, "gap_eV": {"r²SCAN+rVV10": 1.19, "HSE06-D3(BJ)": 1.78}, "dipole_e_Å": 0.12, "other_bonds_since_the_reactants": "In2–Cl99, In10–Cl100, N12–Ga97 and In14–Ga97 formed, and Ga97–Cl100 parted"}]}, "structures": {"about": "Positions in Å of the reacting groups and the atoms that hold them, with the vacuum along +z. The slab is periodic in its plane, so two bonded atoms may be printed a cell apart. The minima and saddles are r²SCAN+rVV10's.", "the path's start": "In2 7.03 11.54 14.45; In5 5.29 2.97 14.34; N7 5.08 5.03 14.55; In10 7.02 5.75 14.39; N12 7.05 7.90 14.39; In13 5.06 8.76 14.39; In14 11.43 8.74 14.35; N24 8.18 5.05 12.77; In25 4.08 5.72 12.79; Ga97 7.45 8.23 16.18; Cl98 5.39 8.23 17.08; Cl99 8.38 10.20 16.52; Cl100 8.53 6.39 16.77", "the saddle": "In2 7.04 11.46 14.52; In5 5.28 2.89 14.36; N7 5.19 5.05 14.45; In10 7.18 5.78 14.49; N12 7.24 7.91 14.43; In13 5.20 8.63 14.46; In14 11.13 8.61 14.60; N24 8.16 5.01 12.78; In25 4.05 5.78 12.72; Ga97 8.67 8.25 15.69; Cl98 4.22 6.58 15.84; Cl99 7.94 10.26 16.67; Cl100 8.21 6.11 16.79", "the path's end": "In2 7.11 11.51 14.53; In5 5.29 2.83 14.33; N7 5.15 5.02 14.47; In10 7.20 5.77 14.50; N12 7.24 7.90 14.46; In13 5.30 8.77 14.35; In14 11.14 8.64 14.62; N24 8.14 5.02 12.78; In25 4.03 5.79 12.68; Ga97 8.70 8.24 15.72; Cl98 4.24 5.74 15.82; Cl99 7.88 10.28 16.67; Cl100 8.10 6.03 16.81"}, "notes_on_the_results": {"doubts": ["By the path's end, In10–Cl100, N12–Ga97 and In14–Ga97 formed, and Ga97–Cl100 parted too. The equation doesn't show that, and the energies include it.", "In the lowest product the surface's own N7–In10 parted too. The equation doesn't show that, and its energy includes it."]}, "run_times": ["relaxations with the learned potential PET-MAD and D3(BJ) (96 atoms): 22 s on 8 vCPUs (Intel Xeon).", "search for the step's paths with the learned potential PET-MAD and D3(BJ) (100 atoms): 4,230 s on 16 vCPUs (AMD EPYC).", "r²SCAN+rVV10 relaxation in our DFT code, with the learned potential PET-MAD choosing the steps, 7 runs (96 to 100 atoms): 50 to 116 s each on 16 vCPUs (AMD EPYC).", "r²SCAN+rVV10 single point in our DFT code, with a search for lower electronic states, 13 runs (96 to 100 atoms): 108 to 1,005 s each on 16 vCPUs (AMD EPYC, AMD EPYC 9755, Intel Xeon, Intel Xeon 6975P-C).", "r²SCAN+rVV10 relaxation of a molecule in our DFT code, with the learned potential PET-MAD choosing the steps (4 atoms): 15 s on 8 vCPUs (AMD EPYC).", "r²SCAN+rVV10 single point of a molecule in our DFT code, with a search for lower electronic states (4 atoms): 17 s on 8 vCPUs (AMD EPYC).", "r²SCAN+rVV10 search for saddles and their ends in our DFT code, with the learned potential PET-MAD choosing the steps, 2 runs (100 atoms): 891 to 8,098 s each on 16 vCPUs (AMD EPYC, Intel Xeon).", "search for the lowest product with the learned potential PET-MAD and D3(BJ) (100 atoms): 158 s on 16 vCPUs (Intel Xeon).", "rev-vdW-DF2 single point in our DFT code, with a search for lower electronic states, 2 runs (96 to 100 atoms): 205 to 245 s each on 16 vCPUs (AMD EPYC 9755, Intel Xeon).", "RPBE single point in our DFT code, with a search for lower electronic states, 2 runs (96 to 100 atoms): 72 to 139 s each on 16 vCPUs (AMD EPYC, AMD EPYC 9755).", "HSE06-D3(BJ) single point in our DFT code, with a search for lower electronic states (100 atoms): 22 s on one H100.", "rev-vdW-DF2 single point of a molecule in our DFT code, with a search for lower electronic states (4 atoms): 13 s on 8 vCPUs (AMD EPYC).", "RPBE single point of a molecule in our DFT code, with a search for lower electronic states (4 atoms): 8 s on 8 vCPUs (AMD EPYC).", "HSE06-D3(BJ) single point of a molecule in our DFT code, with a search for lower electronic states (4 atoms): 15 s on 8 vCPUs (AMD EPYC).", "HSE06-D3(BJ) single point in our DFT code, with a search for lower electronic states (96 atoms): 626 s on 16 vCPUs (AMD EPYC).", "rev-vdW-DF2 single points on 3 structures in our DFT code, with a search for lower electronic states (100 atoms): 415 s on 16 vCPUs (AMD EPYC).", "RPBE single points on 3 structures in our DFT code, with a search for lower electronic states (100 atoms): 602 s on 16 vCPUs (Intel Xeon).", "HSE06-D3(BJ) single points on 3 structures in our DFT code, with a search for lower electronic states (100 atoms): 72 s on one H100.", "r²SCAN+rVV10 force constants by finite differences in our DFT code, 4 runs (96 to 100 atoms): 477 to 1,557 s each on 16 vCPUs (AMD EPYC, Intel Xeon, Intel Xeon 6975P-C).", "r²SCAN+rVV10 force constants by finite differences in our DFT code (4 atoms): 50 s on 8 vCPUs (AMD EPYC)."]}